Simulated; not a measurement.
{"formula": "V8Sn", "space_group": "I4/mmm", "property": "orbital make-up of the electronic states", "method": {"name": "r²SCAN, with Löwdin's projections of the states", "program": "our DFT code", "known_error": "In our tests on 61 crystals, our DFT code and VASP agreed within 0.05 eV on a centre and 1 point on a share nine times in ten, but another choice of orbitals often changes a share by 10 to 60% of itself, and typically moves a centre by 0.1 eV, or by 0.3 for an early metal's d and 0.7 for a metal's p."}, "notes": ["Our DFT code projects the states on free atoms' orbitals, made orthogonal by Löwdin's method, and our own script averages over energy, so counts and shares are approximate.", "A shell's centre is the mean energy of the middle 80% of its filled states, over all its element's atoms, and its marks are the means around their 10% and 90% points. Its count includes its share of the bonds, so a formally empty shell has one too.", "Energies are from the Fermi level, and states are counted down to −17 eV. A shell may have gaps between its marks, so its centre is a mean and needn't be a level. Weight in a distant band can pull a mark far out, and the centre too.", "Densities of states are of both spins, and are converged to about 5%, except beside narrow peaks and in dips. Those at the Fermi level are averaged over about 0.1 eV, so beside a steep edge they take in its tail.", "The rest of the states lies in shells that aren't named, such as most elements' outer s, or in no orbital, as between the atoms. Most metals' empty p shells aren't projected on, so their neighbours' counts and shares take in part of that weight.", "These states are calculated without spin–orbit coupling, which would split Sn 5p."], "caution": "The crystal's structure or ground state is in some doubt; see the notes after the results.", "structure": {"cell": {"a": 9.125, "c": 3.079}, "sites": [["V", "8h", 0.3219, 0.3219, 0], ["V", "8i", 0.3402, 0, 0], ["Sn", "2a", 0, 0, 0]], "relaxed_in": "r²SCAN", "starting_structure": "a calculated one from the Alexandria database"}, "values": {"filled_shells": {"V 3d": {"electrons_per_atom": 4.0, "centre_eV": -1.45, "lower_mark_eV": -3.0, "upper_mark_eV": -0.3}, "Sn 5s": {"electrons_per_atom": 1.4, "centre_eV": -8.42, "lower_mark_eV": -10.2, "upper_mark_eV": -3.7}, "Sn 5p": {"electrons_per_atom": 3.2, "centre_eV": -3.59, "lower_mark_eV": -6.3, "upper_mark_eV": -1.0}}, "states_at_the_fermi_level_per_eV_per_atom": 1.0, "mean_states_per_eV_per_atom_in_ranges_from_the_fermi_level": {"−1.5 to 0 eV": 1.45, "−0.3 to 0 eV": 1.17, "0 to 0.3 eV": 1.0, "0 to 1.5 eV": 0.81}, "shares_at_the_fermi_level_percent": {"V 3d": 88, "Sn 5p": 2, "the rest": 10}, "states_at_the_fermi_level_per_eV_per_atom_of_its_element": {"V 3d": 0.99, "Sn 5s": 0.016, "Sn 5p": 0.16}}, "ground_state": {"method": "r²SCAN", "program": "our DFT code", "energy_above_hull_meV_per_atom": 32, "magnetic_order": "antiferromagnetic", "kind_of_order_is_decided_in_this_method": false}, "notes_on_the_results": {"notes": ["Within 1.5 eV of the Fermi level the density of states, per eV and atom and averaged over about 0.1 eV, is highest (2.03) at −1.05 eV. It stays above half of that from −1.98 to −0.03 eV. Within 1.5 eV of the Fermi level it is lowest (0.57) at +1.25 eV.", "The remaining notes are on the crystal's structure and ground state.", "The magnetic order is undecided, since the lowest states are too close to rank with confidence. Only some starts reach its moments, and DFT often gives such a metal moments that the real one lacks, so this one's may not be real."]}, "run_times": {"this_property": ["Our DFT code, r²SCAN single point with density of states (18 atoms, 6×6×6 k-mesh, 1,100-point k-mesh for the density of states, spin-polarised): 2.7 min on 16 vCPUs (AMD EPYC)."]}}